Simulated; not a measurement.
{"formula": "PbZrO3", "space_group": "Amm2", "property": "shifts of the vibrations at Γ with pressure", "method": {"name": "harmonic modes at Γ, from force constants by perturbation theory in r²SCAN, in cells with 2% less and more volume, with the shape and atoms relaxed", "program": "The DFT code, with our own scripts for the modes and their slopes", "known_error": "In our tests on 14 insulators without moments, half of 62 measured slopes, all under 10 cm⁻¹ per GPa, were met within 0.4, and nine in ten within 1.1."}, "notes": ["A Grüneisen parameter is −d ln ν/d ln V, and a slope is that times the frequency over the bulk modulus, both at zero pressure and 0 K.", "A line whose frequency is imaginary or zero is given no shift.", "In our tests, two codes' Grüneisen parameters differed by up to 0.15 for lines above 170 cm⁻¹, and mostly by up to 0.4 for those from 90 to 150, and none under 90 was compared. For a line near 90 cm⁻¹ that pressure softens fast, they were −5.9 and −4.4.", "Polar modes are taken at their transverse frequencies.", "A negative frequency is an imaginary one.", "Wavevectors q are in the reciprocal axes of the conventional cell.", "The vibrations are calculated without spin–orbit coupling, which can shift them with such heavy atoms.", "The remaining notes are on the crystal's structure and ground state.", "A real form can lie above another if it is made at high pressure or temperature. DFT can also misrank two forms, as r²SCAN puts rutile above anatase, and hcp Co above bcc.", "The gap in r²SCAN is typically 20 to 30% too narrow, by our tests.", "With spin–orbit coupling a gap in r²SCAN is usually too narrow, so it needn't be nearer the real one than the gap without."], "caution": "Some of these results are doubtful; see the notes after them.", "values": {"highest_mode_slope_cm-1_per_GPa": null, "highest_mode_gruneisen_parameter": null, "least_gruneisen_parameter_of_modes_from_50_cm-1": null, "modes": [{"frequency_cm-1": -79, "symmetry": "B1", "allowed_in": "Raman and infrared", "gruneisen_parameter": null, "slope_cm-1_per_GPa": null, "kinetic_energy_and_motion": "O 53%, Pb 34%"}, {"frequency_cm-1": 76, "symmetry": "B2", "allowed_in": "Raman and infrared", "gruneisen_parameter": null, "slope_cm-1_per_GPa": null, "kinetic_energy_and_motion": "O 42%, Pb 37%, Zr 21%"}, {"frequency_cm-1": 145, "symmetry": "A1", "allowed_in": "Raman and infrared", "gruneisen_parameter": null, "slope_cm-1_per_GPa": null, "kinetic_energy_and_motion": "Zr 46%, Pb 39%"}, {"frequency_cm-1": 192, "symmetry": "B2", "allowed_in": "Raman and infrared", "gruneisen_parameter": null, "slope_cm-1_per_GPa": null, "kinetic_energy_and_motion": "O 94%"}, {"frequency_cm-1": 205, "symmetry": "B1", "allowed_in": "Raman and infrared", "gruneisen_parameter": null, "slope_cm-1_per_GPa": null, "kinetic_energy_and_motion": "Zr 57%, O 37%"}, {"frequency_cm-1": 209, "symmetry": "A2", "allowed_in": "Raman", "gruneisen_parameter": null, "slope_cm-1_per_GPa": null, "kinetic_energy_and_motion": "O 100%"}, {"frequency_cm-1": 219, "symmetry": "B2", "allowed_in": "Raman and infrared", "gruneisen_parameter": null, "slope_cm-1_per_GPa": null, "kinetic_energy_and_motion": "O 54%, Zr 43%"}, {"frequency_cm-1": 260, "symmetry": "A1", "allowed_in": "Raman and infrared", "gruneisen_parameter": null, "slope_cm-1_per_GPa": null, "kinetic_energy_and_motion": "O 77%, Zr 23%"}, {"frequency_cm-1": 310, "symmetry": "A1", "allowed_in": "Raman and infrared", "gruneisen_parameter": null, "slope_cm-1_per_GPa": null, "kinetic_energy_and_motion": "O 97%"}, {"frequency_cm-1": 496, "symmetry": "B2", "allowed_in": "Raman and infrared", "gruneisen_parameter": null, "slope_cm-1_per_GPa": null, "kinetic_energy_and_motion": "O 96%; stretches Zr–O"}, {"frequency_cm-1": 537, "symmetry": "B1", "allowed_in": "Raman and infrared", "gruneisen_parameter": null, "slope_cm-1_per_GPa": null, "kinetic_energy_and_motion": "O 96%; stretches Zr–O"}, {"frequency_cm-1": 555, "symmetry": "A1", "allowed_in": "Raman and infrared", "gruneisen_parameter": null, "slope_cm-1_per_GPa": null, "kinetic_energy_and_motion": "O 97%; stretches Zr–O"}], "bulk_modulus_GPa": 132, "percent_change_of_axes_for_1_percent_of_volume": {"a": 0.27, "b": 0.25, "c": 0.48}}, "measured": ["Measured on PbZrO3 (orthorhombic (I), Pbam): bulk modulus 154 GPa (K0' fixed at 4, Birch-Murnaghan fit, X-ray diffraction).", "Measured on PbZrO3 (orthorhombic (I), Pbam): bulk modulus 154 GPa (Birch-Murnaghan fit with K' fixed at 4, high-pressure X-ray diffraction).", "Measured on PbZrO3 (Pbam): bulk modulus 102 GPa."], "structure": {"cell": {"a": 4.134, "b": 5.894, "c": 6.024}, "sites": [["Pb", "2a", 0, 0, 0], ["Zr", "2b", 0.5, 0, 0.4408], ["O", "2a", 0, 0, 0.389], ["O", "4e", 0.5, 0.2342, 0.1516]], "relaxed_in": "r²SCAN", "starting_structure": "a calculated one from the Materials Project"}, "ground_state": {"method": "r²SCAN", "program": "dft", "energy_above_hull_meV_per_atom": 41, "magnetic_order": "none"}, "notes_on_the_results": {"notes": ["An imaginary frequency means that in r²SCAN the crystal would distort along that vibration. Moving the atoms along the vibration at 79i cm⁻¹ would lower the space group to Cm.", "No shift counts as a value, since the structure is unstable as calculated.", "Its harmonic spectrum, by frozen waves, has a mode of 100i cm⁻¹ at q = (1/2, 0, 1), so the crystal may distort at 0 K, and all of this is for the undistorted structure.", "The remaining notes are on the crystal's structure and ground state.", "Another structure of this formula, a measured one (COD 2003071) in space group Pbam, lies 8 meV per atom below the crystal."]}, "run_times": {"this_property": ["r²SCAN relaxation in a fixed cell, 8 runs (5 atoms, 490 k-points): from 13 s (2 steps) to 23 s (5 steps) on 4 vCPUs (AMD EPYC), summing to 2.4 min.", "r²SCAN DFPT Γ-point phonons with their ground state, 3 runs (5 atoms, 128 k-points): 16 to 23 s each on 4 vCPUs (AMD EPYC), summing to 56 s.", "Together these used 13 vCPU-minutes."]}}